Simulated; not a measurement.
{"material": "P4/mmm MnAl(001) on Pnma NdScO₃(100)", "family": "metals on semiconductors and insulators", "design": {"substrate": "NdScO3", "film": "MnAl", "fit": 1}, "method": "One abrupt interface between two stoichiometric slabs in vacuum, at 0 K, with the film strained to the substrate. Indices are on the axes of each space group's standard setting. Each crystal was relaxed beforehand in r²SCAN+rVV10 in VASP. The learned potential PET-MAD ranked its faces and endings, and with D3 chose the arrangement, and but for magnetic metals and some other magnets set the film's thinning and inner displacements and each slab's far face, which DFT holds as they are. r²SCAN+rVV10 in our DFT code (PAW, 480 eV, dipole correction) relaxed up to 6 Å on each side of the interface, and the same atoms of each slab alone, for up to three pairs of endings. The values are those of the pair with the highest work of separation less the cost of its two cuts, which is the potential's less what the bare slabs gain in DFT. Band edges are those of the unstrained bulk crystals in HSE06, plus any spin–orbit shift from r²SCAN in VASP, lined up by the atoms' potentials in each slab's middle, and followed to the interface along any field there.", "check_against_measurements": {"summary": "The barriers were compared with published measurements on 249 pairs, whatever face was measured and with a pair's two barriers related by its measured gap, and were 0.45 eV off for electrons and 0.53 for holes (root mean square), with the largest misses on wide gaps. Their differences between two substrates under one metal beat predicting none, though for electrons only narrowly without the gaps of over 5 eV, but those between two metals on one substrate didn't: they were 0.44 eV off against 0.38, though 70% of those measured at 0.2 eV or more had the right sign. The works were compared with those of 62 pairs, mostly from liquid drops on ceramics or glass and then raised by 28% (the median by which the solid metals' calculated surface energies exceed their liquids' measured surface tensions), and were 0.76 J/m² too high on average, most of all on nitrides, SiC and diamond, and their differences were worse than predicting none (1.04 against 0.54 J/m²). The dipole is unchecked. Where two metals' barriers were calculated to differ by 0.65 eV or more, the measured difference was typically a third of that, so a ranking of metals is the calculation's, and may not hold in real contacts. The 25 electron barriers that were calculated at 0.6 eV or less, with 1.5 eV or more for holes, were 0.5 eV too low on average. About a fifth of the library was added after this comparison: most of its magnets, ordered alloys and semimetals, every crystal of over 24 atoms, and those with Pr, Nd or a noble gas. Eleven electron barriers with those metals, seven of them Cr's, were then 0.77 eV off, or 0.43 without Cr on BN, which was 2.2 eV too low. Three more were stopped unfinished.", "properties": {"electron barrier": {"bar": "missed, with an error in a change of substrate of 0.63 eV, against a bar of 0.40 and 1.31 for predicting no change", "least_change_taken_as_resolved": "0.65 eV"}, "hole barrier": {"bar": "missed, with an error in a change of substrate of 0.80 eV, against a bar of 0.40 and 1.71 for predicting no change", "least_change_taken_as_resolved": "0.8 eV"}}, "failed": {"a barrier's change between two metals on one substrate": "an error of 0.44 eV, against a bar of 0.40 and 0.38 for predicting no change", "work of separation": "an error in a change of 1.04 J/m², against a bar of 0.45 and 0.54 for predicting no change"}}, "known_limit": "Against measurements of liquid metals on crystals with a gap, this method's works of separation did worse than predicting no change. They are those of ideal, clean faces, and can be many times the measured ones, above all on diamond, SiC and nitrides.", "warnings": ["r²SCAN often makes a magnetic metal's moments too large, as it may MnAl's.", "The 4f electrons of Nd are held in the core, as for a trivalent atom, by pslibrary's PAW files with an added f projector that was set by agreement with VASP.", "In real NdScO₃, 4f levels can lie inside this gap, which may then be narrower by half an eV or more, and neither code has them.", "Nothing tests how far the two crystals would react in time, or whether this interface could be grown. Other faces, endings or oxygen contents can give very different values."], "substrate": {"formula": "NdScO3", "space_group": "Pnma", "lattice_lengths_A": [5.796, 8.004, 5.571], "face": "(100)", "cells_in_the_ending": 1, "outer_planes_before_relaxing": "O₂, NdO at 0.9 Å, Sc₂O at 1.2 Å, Nd at 1.5 Å", "on_the_relaxed_bare_face": "each element's outermost atom lies at a depth of 0.0 Å for O, 0.7 Å for Nd and 0.9 Å for Sc", "hse06_gap_eV": 6.12, "r2scan_rvv10_gap_without_spin_orbit_coupling_eV": 4.91, "spin_orbit_coupling_included": true, "bare_ionisation_energy_eV": 7.09, "bare_electron_affinity_eV": 0.97}, "film": {"formula": "MnAl", "space_group": "P4/mmm", "lattice_lengths_A": [2.79, 2.79, 3.52], "face": "(001)", "cells_in_the_ending": 1, "outer_planes_before_relaxing": "Al, Mn at 1.8 Å", "on_the_relaxed_bare_face": "each element's outermost atom lies at a depth of 0.0 Å for Al and 1.8 Å for Mn", "note": "The lattice lengths are the unstrained crystal's, and the bare levels the strained film's.", "bare_work_function_eV": 4.48}, "fit": "6 cells of MnAl(001) on 1 of NdScO₃(100), with [100] along [001], in 44.6 Å² and 118 atoms; the film is strained by −0.2% and −4.4% in the plane and +2.5% along its normal", "values": {"electron_barrier_eV": 1.26, "hole_barrier_eV": 4.86, "work_of_separation_J_per_m2": 1.69, "shortest_distance_across_A": 1.94, "interface_dipole_eV": 2.25}, "standard_errors": {}, "definitions": {"electron_barrier_eV": "The substrate's conduction edge less the Fermi level.", "hole_barrier_eV": "The Fermi level less the substrate's valence edge.", "work_of_separation_J_per_m2": "The energy to part the interface into two relaxed slabs, with the film still strained.", "shortest_distance_across_A": "The shortest distance between an atom of the substrate and one of the film.", "interface_dipole_eV": "How far joining raises the film's levels against the substrate's, from where a common vacuum level puts them."}, "search": ["the learned potential PET-MAD, with D3's dispersion, relaxed 32 placings of 2 pairs of endings, and has a work of separation of 2.00 J/m² for this one", "NdScO₃ ends, before relaxing and in one cell of its face, in O₂, NdO at 0.9 Å, Sc₂O at 1.2 Å, Nd at 1.5 Å", "MnAl ends, before relaxing and in one cell of its face, in Al, Mn at 1.8 Å", "the potential has no spin, and was given La in place of Nd and Cr in place of Mn", "in the search, magnetic MnAl kept its bulk's structure throughout"], "other_endings": ["in the same DFT with MnAl ending in Mn, Al at 1.8 Å, which ranks 0.12 J/m² behind: electron barrier 1.83 eV, hole barrier 4.29 eV, dipole +1.10 eV and work of separation 1.57 J/m², with a bare work function of 3.90 eV for MnAl and Mn–O nearest across (its joined cell's furthest atom, of Mn, moved 0.38 Å)"], "bonding": "shortest distance across 1.94 Å (Al–O, the film's atom first); contacts within 1.17 times their covalent radii and 0.7 Å of both atoms' shortest: Al–O 11.2 per nm² at 1.94–2.11 Å, Al–Sc 4.5 per nm² at 2.94 Å, Al–Nd 4.5 per nm² at 3.28 Å", "magnetism": ["bulk MnAl is antiferromagnetic, with 3.1 µB on Mn, which came lowest from 6 collinear starts in VASP's r²SCAN before it was relaxed, by 30 meV for each magnetic atom; longer and non-collinear orders weren't tried, and the real crystal's may differ", "in our DFT code's spheres, which differ from VASP's, its magnetic atoms nearest the interface have 2.6 to 2.9 µB on Mn, against 2.9 µB on Mn at the bare face; inside the slab they have 3.0 µB on Mn", "MnAl's cells are counted as magnetic ones, and its slab's moments needn't cancel", "with spins started as in the bulk, the joined cell has 8.8 µB, and its parts 6.8"], "moments_of_the_structures_atoms_bohr_magnetons": [0.0, -0.0, 0.0, 0.0, -0.0, -0.0, 0.0, -0.0, 0.0, 0.0, 0.0, 0.0, -0.0, -0.0, 0.0, 0.0, -0.0, -0.0, 0.0, 0.0, 0.0, 0.0, 0.0, -0.0, 0.0, 0.0, -0.0, -0.0, 0.0, 0.0, 0.0, 0.0, 0.0, -0.0, 0.0, 0.0, -0.0, -0.0, 0.0, 0.0, 0.0, 0.0, 0.0, -0.0, 0.0, 0.0, 0.0, -0.0, 0.0, 0.0, 0.0, 0.0, 0.0, -0.0, 0.0, 0.0, -0.0, -0.0, 0.0, 0.0, -0.0, -0.0, 0.0, -0.0, 0.01, 0.01, 0.02, -0.01, 0.02, 0.01, 3.75, -0.0, -3.0, 0.01, 3.04, -0.0, -2.68, 0.08, 3.75, -0.0, -2.99, 0.01, 3.04, -0.0, -2.93, 0.08, 3.75, -0.0, -3.0, 0.01, 3.03, -0.01, -2.7, 0.04, 3.75, -0.0, -3.0, 0.01, 3.03, -0.01, -2.64, 0.02, 3.75, -0.0, -2.99, 0.01, 3.04, -0.01, -2.91, 0.02, 3.75, -0.0, -3.0, 0.01, 3.03, -0.01, -2.67, 0.04], "structure": {"cell_A": [[5.571, 0.0, 0.0], [0.0, 8.004, 0.0], [0.0, 0.0, 48.0]], "symbols": "O O Nd O Sc Sc O Nd O O O O Nd O Sc Sc O Nd O O O O Nd O Sc Sc O Nd O O O O Nd O Sc Sc O Nd O O O O Nd O Sc Sc O Nd O O O O Nd O Sc Sc O Nd O O O O Nd O Sc Sc O Nd O O Mn Al Mn Al Mn Al Mn Al Mn Al Mn Al Mn Al Mn Al Mn Al Mn Al Mn Al Mn Al Mn Al Mn Al Mn Al Mn Al Mn Al Mn Al Mn Al Mn Al Mn Al Mn Al Mn Al Mn Al", "substrate_atoms": 70, "positions_from_the_learned_potential_A": [[3.63, 3.89, 7.14], [3.63, 0.12, 7.14], [2.86, 6.01, 7.82], [0.48, 2.0, 7.75], [5.4, 0.1, 8.09], [5.4, 3.91, 8.09], [5.21, 6.0, 8.1], [2.75, 2.01, 8.21], [1.61, 4.39, 9.21], [1.61, 7.61, 9.21], [4.47, 3.61, 9.82], [4.47, 0.39, 9.82], [0.1, 6.0, 10.61], [2.22, 2.0, 10.72], [2.75, 0.02, 10.93], [2.75, 3.99, 10.93], [3.32, 6.0, 11.07], [5.49, 2.0, 11.27], [1.1, 4.46, 12.13], [1.1, 7.55, 12.13], [3.89, 3.54, 12.72], [3.89, 0.46, 12.72], [2.7, 6.0, 13.54], [0.61, 2.0, 13.64], [0.0, 0.0, 13.87], [0.0, 4.0, 13.87], [4.96, 6.0, 14.1], [2.87, 2.0, 14.2], [1.69, 4.46, 15.02], [1.69, 7.55, 15.02], [4.47, 3.54, 15.61], [4.47, 0.46, 15.61], [0.08, 6.0, 16.44], [2.18, 2.0, 16.54], [2.79, 0.0, 16.77], [2.79, 4.0, 16.77], [3.39, 6.0, 17.0], [5.49, 2.0, 17.1], [1.1, 4.46, 17.92], [1.1, 7.55, 17.92], [3.89, 3.54, 18.51], [3.89, 0.46, 18.51], [2.7, 6.0, 19.34], [0.61, 2.0, 19.43], [0.0, 0.0, 19.67], [0.0, 4.0, 19.67], [4.96, 6.0, 19.9], [2.87, 2.0, 19.99], [1.69, 4.46, 20.82], [1.69, 7.55, 20.82], [4.47, 3.58, 21.43], [4.48, 0.41, 21.44], [0.07, 6.0, 22.25], [2.29, 2.0, 22.54], [2.79, 7.97, 22.55], [2.78, 4.03, 22.55], [3.33, 6.0, 22.74], [5.51, 2.0, 22.89], [1.12, 4.46, 23.81], [1.12, 7.54, 23.82], [3.91, 3.75, 24.35], [3.91, 0.25, 24.36], [2.73, 5.99, 25.12], [0.45, 2.0, 25.23], [5.55, 7.94, 25.59], [5.55, 4.05, 25.58], [4.82, 6.01, 26.26], [2.82, 2.01, 25.54], [1.71, 4.43, 26.68], [1.69, 7.51, 26.73], [3.03, 4.69, 40.86], [4.42, 3.36, 39.06], [3.03, 4.69, 37.25], [4.42, 3.36, 35.45], [3.03, 4.69, 33.64], [4.42, 3.36, 31.84], [3.03, 4.69, 30.03], [4.42, 3.36, 28.23], [3.03, 2.02, 40.86], [4.42, 0.69, 39.06], [3.03, 2.02, 37.25], [4.42, 0.69, 35.45], [3.03, 2.02, 33.64], [4.42, 0.69, 31.84], [3.03, 2.02, 30.03], [4.42, 0.69, 28.23], [3.03, 7.36, 40.86], [4.42, 6.02, 39.06], [3.03, 7.36, 37.25], [4.42, 6.02, 35.45], [3.03, 7.36, 33.64], [4.42, 6.02, 31.84], [3.03, 7.36, 30.03], [4.42, 6.02, 28.23], [0.24, 4.69, 40.86], [1.63, 3.36, 39.06], [0.24, 4.69, 37.25], [1.63, 3.36, 35.45], [0.24, 4.69, 33.64], [1.63, 3.36, 31.84], [0.24, 4.69, 30.03], [1.63, 3.36, 28.23], [0.24, 2.02, 40.86], [1.63, 0.69, 39.06], [0.24, 2.02, 37.25], [1.63, 0.69, 35.45], [0.24, 2.02, 33.64], [1.63, 0.69, 31.84], [0.24, 2.02, 30.03], [1.63, 0.69, 28.23], [0.24, 7.36, 40.86], [1.63, 6.02, 39.06], [0.24, 7.36, 37.25], [1.63, 6.02, 35.45], [0.24, 7.36, 33.64], [1.63, 6.02, 31.84], [0.24, 7.36, 30.03], [1.63, 6.02, 28.23]], "relaxed_positions_A": [[3.63, 3.89, 7.14], [3.63, 0.12, 7.14], [2.86, 6.01, 7.82], [0.48, 2.0, 7.75], [5.4, 0.1, 8.09], [5.4, 3.91, 8.09], [5.21, 6.0, 8.1], [2.75, 2.01, 8.21], [1.61, 4.39, 9.21], [1.61, 7.61, 9.21], [4.47, 3.61, 9.82], [4.47, 0.39, 9.82], [0.1, 6.0, 10.61], [2.22, 2.0, 10.72], [2.75, 0.02, 10.93], [2.75, 3.99, 10.93], [3.32, 6.0, 11.07], [5.49, 2.0, 11.27], [1.1, 4.46, 12.13], [1.1, 7.55, 12.13], [3.89, 3.54, 12.72], [3.89, 0.46, 12.72], [2.7, 6.0, 13.54], [0.61, 2.0, 13.64], [0.0, 0.0, 13.87], [0.0, 4.0, 13.87], [4.96, 6.0, 14.1], [2.87, 2.0, 14.2], [1.69, 4.46, 15.02], [1.69, 7.55, 15.02], [4.47, 3.54, 15.61], [4.47, 0.46, 15.61], [0.08, 6.0, 16.44], [2.18, 2.0, 16.54], [2.79, 0.0, 16.77], [2.79, 4.0, 16.77], [3.39, 6.0, 17.0], [5.49, 2.0, 17.1], [1.1, 4.46, 17.92], [1.1, 7.55, 17.92], [3.89, 3.54, 18.51], [3.89, 0.46, 18.51], [2.7, 6.0, 19.34], [0.61, 2.0, 19.43], [0.0, 0.0, 19.67], [0.0, 4.0, 19.67], [4.96, 6.0, 19.9], [2.87, 2.0, 19.99], [1.69, 4.46, 20.82], [1.69, 7.55, 20.82], [4.47, 3.54, 21.4], [4.47, 0.46, 21.4], [0.09, 6.0, 22.22], [2.22, 2.0, 22.39], [2.79, 7.99, 22.55], [2.79, 4.01, 22.55], [3.39, 6.0, 22.71], [5.51, 2.0, 22.9], [1.1, 4.48, 23.74], [1.1, 7.52, 23.75], [3.91, 3.7, 24.3], [3.91, 0.3, 24.31], [2.73, 6.0, 25.03], [0.5, 2.0, 25.17], [5.56, 7.97, 25.56], [5.56, 4.03, 25.56], [4.81, 6.0, 26.09], [2.86, 2.01, 25.6], [1.72, 4.52, 26.62], [1.7, 7.43, 26.65], [3.06, 4.69, 40.71], [4.46, 3.36, 38.91], [3.06, 4.69, 37.1], [4.46, 3.36, 35.3], [3.06, 4.69, 33.49], [4.46, 3.37, 31.69], [3.07, 4.72, 29.87], [4.43, 3.32, 28.17], [3.06, 2.02, 40.71], [4.46, 0.69, 38.91], [3.06, 2.02, 37.1], [4.46, 0.69, 35.3], [3.06, 2.02, 33.49], [4.46, 0.67, 31.69], [3.06, 2.02, 29.93], [4.43, 0.71, 28.17], [3.06, 7.36, 40.71], [4.46, 6.02, 38.91], [3.06, 7.36, 37.1], [4.46, 6.02, 35.3], [3.06, 7.36, 33.49], [4.46, 6.02, 31.69], [3.07, 7.33, 29.89], [4.52, 6.02, 28.05], [0.28, 4.69, 40.71], [1.67, 3.36, 38.91], [0.28, 4.69, 37.1], [1.67, 3.36, 35.3], [0.28, 4.69, 33.49], [1.67, 3.36, 31.68], [0.29, 4.71, 29.87], [1.66, 3.38, 28.19], [0.28, 2.02, 40.71], [1.67, 0.69, 38.91], [0.28, 2.02, 37.1], [1.67, 0.69, 35.3], [0.28, 2.02, 33.49], [1.67, 0.68, 31.69], [0.26, 2.02, 29.94], [1.65, 0.66, 28.19], [0.28, 7.36, 40.71], [1.67, 6.02, 38.91], [0.28, 7.36, 37.1], [1.67, 6.02, 35.3], [0.28, 7.36, 33.49], [1.67, 6.02, 31.69], [0.29, 7.33, 29.88], [1.7, 6.03, 28.09]], "largest_force_eV_per_A": 0.074}, "notes_on_the_results": {"warnings": ["The MnAl that is made as a ferromagnet has extra Mn (Fang et al., Sci. Rep. 8, 2525), which this crystal lacks."]}, "run_times": ["structure search with the learned potential PET-MAD and D3 (118 atoms): 228 s on 16 vCPUs (AMD EPYC).", "r²SCAN+rVV10 potentials and edges of a bulk crystal in our DFT code (20 atoms): 8 s on 16 vCPUs (AMD EPYC).", "HSE06 band edges of a bulk crystal in our DFT code (20 atoms): 75 s on 60 vCPUs (AMD EPYC).", "r²SCAN+rVV10 relaxation of a slab in our DFT code, 5 runs (48 to 118 atoms): 15 to 1,967 s each on 16 vCPUs (AMD EPYC, Intel Xeon).", "r²SCAN+rVV10 single point of a slab in our DFT code, 2 runs (118 atoms): 201 to 273 s each on 60 vCPUs (AMD EPYC, Intel Xeon).", "r²SCAN+rVV10 single point of a slab in our DFT code, 3 runs (48 to 70 atoms): 17 to 77 s each on 16 vCPUs (AMD EPYC)."]}